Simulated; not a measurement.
{"formula": "SrSc2O4", "space_group": "Pnma", "property": "point defect", "of": {"defect": "O vacancy", "site": ["O", "4c", 0.0745, 0.25, 0.5737]}, "method": {"name": "DD-RSH-CAM supercell at one k-point, with the atoms held where r²SCAN left them after a search in PBEsol, and corrected for its size", "program": "VASP 6.6.1, with our DFT code for the band gap and the permittivities, and pydefect 0.10.1 for the correction", "known_error": "Seven anion vacancies' levels were 0.2 eV from measured ones on average."}, "notes": ["In our tests on nine oxides of Zn, Cd or main-group metals, DD-RSH-CAM's gap was always wider than the measured one, by 0.7 eV on average. So this gap may be too wide, and levels may lie nearer one edge or both than is given.", "The remaining notes are on the crystal's structure and ground state.", "The gap in r²SCAN is typically 20 to 30% too narrow, by our tests."], "caution": "Some of these results are doubtful; see the notes after them.", "values": {"host_band_gap_eV": 6.53, "stable_charges": [2, 1, 0], "further_charges_may_be_stable": true, "transition_levels": [{"charges": "+2/+1", "above_valence_band_eV": 3.88, "below_conduction_band_eV": 2.65}, {"charges": "+1/0", "above_valence_band_eV": 4.99, "below_conduction_band_eV": 1.54}]}, "structure": {"cell": {"a": 9.696, "b": 3.186, "c": 11.295}, "sites": [["Sr", "4c", 0.2447, 0.25, 0.1537], ["Sc", "4c", 0.0697, 0.25, 0.39], ["Sc", "4c", 0.0787, 0.25, 0.8939], ["O", "4c", 0.0745, 0.25, 0.5737], ["O", "4c", 0.2925, 0.25, 0.8403], ["O", "4c", 0.3835, 0.25, 0.5205], ["O", "4c", 0.4782, 0.25, 0.2834]], "relaxed_in": "r²SCAN", "starting_structure": "a calculated one from the Alexandria database"}, "ground_state": {"method": "r²SCAN", "program": "our DFT code", "energy_above_hull_meV_per_atom": 0, "magnetic_order": "none"}, "notes_on_the_results": {"notes": ["Charges from +2 to 0 were calculated, in a supercell of 84 atoms whose images lie 9.6 Å apart. There, at one mean-value k-point, away from Γ, VASP relaxed eight defect structures with PBEsol, and then, with r²SCAN, the best at each charge that the defect held. A relaxation stops, often at its first step in the second functional, once it is predicted to gain under 4 meV more in the first or 8 meV in the second, and that gain is counted. One that runs out of steps may have up to 50 meV left. The size correction (after Kumagai and Oba) uses a static permittivity of 16 to 21 by axis. Of three sites it is on the one that is lowest at a charge of +2, by 0.04 and 0.79 eV in PBEsol. Its other charges were started only there, and on another site its levels may differ. Of the four sites that O has, only three were calculated.", "VASP then ran DD-RSH-CAM on three of the defect's structures and on the perfect cell, with the atoms held. Those are the states that were stable in r²SCAN or might become so, and the hybrid hasn't tested any other charge. The valence-band top is the perfect cell's highest level, moved by r²SCAN's step from its k-point to the true top, and the gap of 6.5 eV is DD-RSH-CAM's by our DFT code. DD-RSH-CAM's share of exact exchange falls from 100% at short range to 24% at long range, which is the inverse of the crystal's electronic permittivity, and is half way between at 0.3 Å.", "As the Fermi level rises through the gap, the defect's charge goes from +2 to +1, then 0. (+2/+1) lies 3.88 eV above the valence-band top and 2.65 eV below the conduction-band bottom. (+1/0) lies 4.99 eV above the valence-band top and 1.54 eV below the conduction-band bottom. No negative state was found to be stable in the gap.", "Counting from the valence-band top, the study from r²SCAN's energies, in HSE06's gap of 5.2 eV, has (+2/+1) at 3.06 eV; (+1/0) at 4.07 eV. That puts (+2/+1) 2.09 eV and (+1/0) 1.08 eV below HSE06's conduction-band bottom.", "At a charge of +2, its 3 nearest Sc (at first 2.08 to 2.16 Å away) move about 0.2 Å outwards. At a charge of +1, with one unpaired electron and 57% of the atoms' spin on three Sc, its 3 nearest Sc (at first 2.08 to 2.16 Å away) move about 0.1 Å outwards. At a charge of 0, its 3 nearest Sc (at first 2.08 to 2.16 Å away) move about 0.05 Å outwards.", "No run was made at a negative charge, since the search stops where PBEsol shows no level of the defect's own for more electrons, so such a state isn't ruled out.", "The remaining notes are on the crystal's structure and ground state.", "Only estimates put some other structures of this formula higher, so one may still be lower. They rest partly on a stored DFT result in ABINIT's r²SCAN, shifted by a fit to the scale of our DFT code's r²SCAN, and partly on a structure that a learned potential relaxed, and DFT didn't."]}, "run_times": {"this_property": ["Our DFT code, r²SCAN DFPT permittivity and Born charges with their ground state (28 atoms, 24 k-points, further k-points of its own for the field's response): 25 s on 16 vCPUs (AMD EPYC).", "Our DFT code, RPA@r²SCAN dielectric matrix at one q-point with its ground state (28 atoms, 3 k-points, 1,456 empty bands, 150 eV screening cutoff): 47 s on 16 vCPUs (AMD EPYC).", "Our DFT code, DD-RSH-CAM single point (28 atoms, 24 k-points): 2.1 min on 16 vCPUs (AMD EPYC).", "Our DFT code, DD-RSH-CAM's screened stand-in single point with band energies (28 atoms, 24 k-points, bands at 1 k-point): 2.5 min on 16 vCPUs (AMD EPYC).", "Our DFT code, r²SCAN single point (28 atoms, 24 k-points): 12 s on 4 vCPUs (AMD EPYC).", "Our DFT code, HSE06 single point with band energies (28 atoms, 24 k-points, bands at 1 k-point): 1.9 min on 16 vCPUs (AMD EPYC).", "Our DFT code, r²SCAN single point with band energies (28 atoms, 81 k-points, bands at 4 k-points): 7 s on 16 vCPUs (AMD EPYC).", "Our DFT code, r²SCAN DFPT Γ-point phonons, permittivity and Born charges with their ground state (28 atoms, 24 k-points, further k-points of its own for the field's response): 60 s on 16 vCPUs (AMD EPYC).", "pydefect, finite-size charge corrections, 10 runs: 2 to 3 s each on 4 vCPUs (AMD EPYC), summing to 28 s.", "Its runs, timed or not, include those on the perfect crystal, and the semilocal search for the defect's structures."]}}